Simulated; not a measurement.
{"series": "dissociative adsorption, as the site changes (reaction: NH₃(g) → NH₂* + H*; crystal: 4H-SiC; face: (0001) with bilayer steps; cover of the other sites: H)", "what_changes": "the site", "about": "These values are gathered from the members' own records, and the series may have further members that aren't given here. A pair of members is compared in the methods that have both. The methods disagree on it if two put it in opposite orders, each by more than any stated margin, and it's otherwise too close to tell if one is within that margin. Signs are counted likewise. A percentage is null where the mean size is within the margin. Agreement between methods doesn't show that they're right.", "quantities": [{"quantity": "the barrier from the lowest earlier minimum on the surface to the saddle, in eV", "methods_and_checks": ["Plane-wave PAW DFT on slabs in the DFT code, with no zero-point terms. A learned potential proposed the structures, r²SCAN+rVV10 converged them, and any other method is a single point on those. This sort of step missed our check against measurements. Against 3 measured activation energies of hydrides' and HCl's sticking on Si(001) and Ge(001), with zero-point terms added and the lowest of our mechanisms for each, r²SCAN+rVV10 was off by 0.33 eV on average (98% of their mean size), and too low in each. On the same structures the error was 0.26 eV (77%) in HSE06-D3(BJ), 0.21 eV (62%) in rev-vdW-DF2, 0.19 eV (57%) in RPBE. An apparent activation energy of sticking is only a rough measure of the saddle's energy from the gas. RPBE has no dispersion term, so can put a state that dispersion binds, as it does a large adsorbed molecule, far too high. The methods' agreement is therefore also counted without it."], "members": [{"member": "at an atom of a step's edge and a top atom bonded to it (bare C and bare Si)", "r²SCAN+rVV10": 0.72, "HSE06-D3(BJ)": 0.74, "rev-vdW-DF2": 0.68, "RPBE": 0.69, "ωB97M-V": 0.84}, {"member": "at an atom of a step's edge and the lower terrace's nearest (bare C and bare Si)", "note": "A path with no barrier was found."}, {"member": "at two neighbouring atoms of a step's edge (bare C and bare C)", "note": "Its own record lists a doubt.", "r²SCAN+rVV10": 0.23, "HSE06-D3(BJ)": 0.24, "rev-vdW-DF2": 0.18, "RPBE": 0.19, "ωB97M-V": 0.32}], "agreement": {"margin": 0.03, "all methods but RPBE": {"on_each_member's_sign": {"agree": 2, "disagree": 0}, "on_each_pair's_order": {"agree": 1, "disagree": 0}}, "all methods": {"on_each_member's_sign": {"agree": 2, "disagree": 0}, "on_each_pair's_order": {"agree": 1, "disagree": 0}}, "HSE06-D3(BJ) against r²SCAN+rVV10": {"on_each_member's_sign": {"agree": 2, "disagree": 0}, "on_each_pair's_order": {"agree": 1, "disagree": 0}, "mean_difference": 0.015, "mean_absolute_difference_as_percent_of_the_mean_size": 3.2, "mean_absolute_difference_in_changes_between_members_as_percent_of_their_mean_size": 2.0}, "rev-vdW-DF2 against r²SCAN+rVV10": {"on_each_member's_sign": {"agree": 2, "disagree": 0}, "on_each_pair's_order": {"agree": 1, "disagree": 0}, "mean_difference": -0.045, "mean_absolute_difference_as_percent_of_the_mean_size": 9.5, "mean_absolute_difference_in_changes_between_members_as_percent_of_their_mean_size": 2.0}, "ωB97M-V against r²SCAN+rVV10": {"on_each_member's_sign": {"agree": 2, "disagree": 0}, "on_each_pair's_order": {"agree": 1, "disagree": 0}, "mean_difference": 0.105, "mean_absolute_difference_as_percent_of_the_mean_size": 22.1, "mean_absolute_difference_in_changes_between_members_as_percent_of_their_mean_size": 6.1}, "RPBE against r²SCAN+rVV10": {"on_each_member's_sign": {"agree": 2, "disagree": 0}, "on_each_pair's_order": {"agree": 1, "disagree": 0}, "mean_difference": -0.035, "mean_absolute_difference_as_percent_of_the_mean_size": 7.4, "mean_absolute_difference_in_changes_between_members_as_percent_of_their_mean_size": 2.0}}}, {"quantity": "the largest rise on the whole way from the reactants to the products, any desorption included, in eV", "methods_and_checks": ["Plane-wave PAW DFT on slabs in the DFT code, with no zero-point terms. A learned potential proposed the structures, r²SCAN+rVV10 converged them, and any other method is a single point on those. This sort of step missed our check against measurements. Against 3 measured activation energies of hydrides' and HCl's sticking on Si(001) and Ge(001), with zero-point terms added and the lowest of our mechanisms for each, r²SCAN+rVV10 was off by 0.33 eV on average (98% of their mean size), and too low in each. On the same structures the error was 0.26 eV (77%) in HSE06-D3(BJ), 0.21 eV (62%) in rev-vdW-DF2, 0.19 eV (57%) in RPBE. An apparent activation energy of sticking is only a rough measure of the saddle's energy from the gas. RPBE has no dispersion term, so can put a state that dispersion binds, as it does a large adsorbed molecule, far too high. The methods' agreement is therefore also counted without it."], "members": [{"member": "at an atom of a step's edge and a top atom bonded to it (bare C and bare Si)", "r²SCAN+rVV10": 0.72, "HSE06-D3(BJ)": 0.74, "rev-vdW-DF2": 0.68, "RPBE": 0.69, "ωB97M-V": 0.84}, {"member": "at an atom of a step's edge and the lower terrace's nearest (bare C and bare Si)", "note": "No saddle was found.", "r²SCAN+rVV10": 0.0}, {"member": "at two neighbouring atoms of a step's edge (bare C and bare C)", "note": "Its own record lists a doubt.", "r²SCAN+rVV10": 0.23, "HSE06-D3(BJ)": 0.24, "rev-vdW-DF2": 0.18, "RPBE": 0.19, "ωB97M-V": 0.32}], "agreement": {"margin": 0.03, "all methods but RPBE": {"on_each_member's_sign": {"agree": 2, "disagree": 0}, "on_each_pair's_order": {"agree": 1, "disagree": 0}}, "all methods": {"on_each_member's_sign": {"agree": 2, "disagree": 0}, "on_each_pair's_order": {"agree": 1, "disagree": 0}}, "HSE06-D3(BJ) against r²SCAN+rVV10": {"on_each_member's_sign": {"agree": 2, "disagree": 0}, "on_each_pair's_order": {"agree": 1, "disagree": 0}, "mean_difference": 0.015, "mean_absolute_difference_as_percent_of_the_mean_size": 3.2, "mean_absolute_difference_in_changes_between_members_as_percent_of_their_mean_size": 2.0}, "rev-vdW-DF2 against r²SCAN+rVV10": {"on_each_member's_sign": {"agree": 2, "disagree": 0}, "on_each_pair's_order": {"agree": 1, "disagree": 0}, "mean_difference": -0.045, "mean_absolute_difference_as_percent_of_the_mean_size": 9.5, "mean_absolute_difference_in_changes_between_members_as_percent_of_their_mean_size": 2.0}, "ωB97M-V against r²SCAN+rVV10": {"on_each_member's_sign": {"agree": 2, "disagree": 0}, "on_each_pair's_order": {"agree": 1, "disagree": 0}, "mean_difference": 0.105, "mean_absolute_difference_as_percent_of_the_mean_size": 22.1, "mean_absolute_difference_in_changes_between_members_as_percent_of_their_mean_size": 6.1}, "RPBE against r²SCAN+rVV10": {"on_each_member's_sign": {"agree": 2, "disagree": 0}, "on_each_pair's_order": {"agree": 1, "disagree": 0}, "mean_difference": -0.035, "mean_absolute_difference_as_percent_of_the_mean_size": 7.4, "mean_absolute_difference_in_changes_between_members_as_percent_of_their_mean_size": 2.0}}}, {"quantity": "the saddle's energy from the gas, in eV", "methods_and_checks": ["Plane-wave PAW DFT on slabs in the DFT code, with no zero-point terms. A learned potential proposed the structures, r²SCAN+rVV10 converged them, and any other method is a single point on those. This sort of step missed our check against measurements. Against 3 measured activation energies of hydrides' and HCl's sticking on Si(001) and Ge(001), with zero-point terms added and the lowest of our mechanisms for each, r²SCAN+rVV10 was off by 0.33 eV on average (98% of their mean size), and too low in each. On the same structures the error was 0.26 eV (77%) in HSE06-D3(BJ), 0.21 eV (62%) in rev-vdW-DF2, 0.19 eV (57%) in RPBE. An apparent activation energy of sticking is only a rough measure of the saddle's energy from the gas. RPBE has no dispersion term, so can put a state that dispersion binds, as it does a large adsorbed molecule, far too high. The methods' agreement is therefore also counted without it."], "members": [{"member": "at an atom of a step's edge and a top atom bonded to it (bare C and bare Si)", "r²SCAN+rVV10": -1.15, "HSE06-D3(BJ)": -1.16, "rev-vdW-DF2": -1.01, "RPBE": -0.51, "ωB97M-V": -1.06}, {"member": "at an atom of a step's edge and the lower terrace's nearest (bare C and bare Si)", "note": "A path with no barrier was found."}, {"member": "at two neighbouring atoms of a step's edge (bare C and bare C)", "note": "Its own record lists a doubt.", "r²SCAN+rVV10": -0.89, "HSE06-D3(BJ)": -1.16, "rev-vdW-DF2": -1.15, "RPBE": -0.43, "ωB97M-V": -1.2}], "agreement": {"margin": 0.03, "all methods but RPBE": {"on_each_member's_sign": {"agree": 2, "disagree": 0}, "on_each_pair's_order": {"agree": 0, "disagree": 1}}, "all methods": {"on_each_member's_sign": {"agree": 2, "disagree": 0}, "on_each_pair's_order": {"agree": 0, "disagree": 1}}, "HSE06-D3(BJ) against r²SCAN+rVV10": {"on_each_member's_sign": {"agree": 2, "disagree": 0}, "on_each_pair's_order": {"agree": 0, "disagree": 0, "too_close_to_tell": 1}, "mean_difference": -0.14, "mean_absolute_difference_as_percent_of_the_mean_size": 13.7, "mean_absolute_difference_in_changes_between_members_as_percent_of_their_mean_size": 100.0}, "rev-vdW-DF2 against r²SCAN+rVV10": {"on_each_member's_sign": {"agree": 2, "disagree": 0}, "on_each_pair's_order": {"agree": 0, "disagree": 1}, "mean_difference": -0.06, "mean_absolute_difference_as_percent_of_the_mean_size": 19.6, "mean_absolute_difference_in_changes_between_members_as_percent_of_their_mean_size": 153.8}, "ωB97M-V against r²SCAN+rVV10": {"on_each_member's_sign": {"agree": 2, "disagree": 0}, "on_each_pair's_order": {"agree": 0, "disagree": 1}, "mean_difference": -0.11, "mean_absolute_difference_as_percent_of_the_mean_size": 19.6, "mean_absolute_difference_in_changes_between_members_as_percent_of_their_mean_size": 153.8}, "RPBE against r²SCAN+rVV10": {"on_each_member's_sign": {"agree": 2, "disagree": 0}, "on_each_pair's_order": {"agree": 1, "disagree": 0}, "mean_difference": 0.55, "mean_absolute_difference_as_percent_of_the_mean_size": 53.9, "mean_absolute_difference_in_changes_between_members_as_percent_of_their_mean_size": 69.2}}}, {"quantity": "the adsorption energy, in eV", "methods_and_checks": ["Plane-wave PAW DFT on slabs in the DFT code, with no zero-point terms. A learned potential proposed the structures, r²SCAN+rVV10 converged them, and any other method is a single point on those. This sort of step missed our check against measurements. Against 3 measured activation energies of hydrides' and HCl's sticking on Si(001) and Ge(001), with zero-point terms added and the lowest of our mechanisms for each, r²SCAN+rVV10 was off by 0.33 eV on average (98% of their mean size), and too low in each. On the same structures the error was 0.26 eV (77%) in HSE06-D3(BJ), 0.21 eV (62%) in rev-vdW-DF2, 0.19 eV (57%) in RPBE. An apparent activation energy of sticking is only a rough measure of the saddle's energy from the gas. RPBE has no dispersion term, so can put a state that dispersion binds, as it does a large adsorbed molecule, far too high. The methods' agreement is therefore also counted without it."], "members": [{"member": "at an atom of a step's edge and a top atom bonded to it (bare C and bare Si)", "r²SCAN+rVV10": -1.87, "HSE06-D3(BJ)": -1.9, "rev-vdW-DF2": -1.68, "RPBE": -1.2, "ωB97M-V": -1.9}, {"member": "at an atom of a step's edge and the lower terrace's nearest (bare C and bare Si)", "r²SCAN+rVV10": -0.27, "HSE06-D3(BJ)": -0.29, "rev-vdW-DF2": -0.27, "RPBE": -0.02}, {"member": "at two neighbouring atoms of a step's edge (bare C and bare C)", "note": "Its own record lists a doubt.", "r²SCAN+rVV10": -1.12, "HSE06-D3(BJ)": -1.4, "rev-vdW-DF2": -1.34, "RPBE": -0.63, "ωB97M-V": -1.52}], "agreement": {"margin": 0.03, "all methods but RPBE": {"on_each_member's_sign": {"agree": 3, "disagree": 0}, "on_each_pair's_order": {"agree": 3, "disagree": 0}}, "all methods": {"on_each_member's_sign": {"agree": 2, "disagree": 0, "too_close_to_tell": 1}, "on_each_pair's_order": {"agree": 3, "disagree": 0}}, "HSE06-D3(BJ) against r²SCAN+rVV10": {"on_each_member's_sign": {"agree": 3, "disagree": 0}, "on_each_pair's_order": {"agree": 3, "disagree": 0}, "mean_difference": -0.11, "mean_absolute_difference_as_percent_of_the_mean_size": 10.1, "mean_absolute_difference_in_changes_between_members_as_percent_of_their_mean_size": 16.2}, "rev-vdW-DF2 against r²SCAN+rVV10": {"on_each_member's_sign": {"agree": 3, "disagree": 0}, "on_each_pair's_order": {"agree": 3, "disagree": 0}, "mean_difference": -0.01, "mean_absolute_difference_as_percent_of_the_mean_size": 12.6, "mean_absolute_difference_in_changes_between_members_as_percent_of_their_mean_size": 25.6}, "ωB97M-V against r²SCAN+rVV10": {"on_each_member's_sign": {"agree": 2, "disagree": 0}, "on_each_pair's_order": {"agree": 1, "disagree": 0}, "mean_difference": -0.215, "mean_absolute_difference_as_percent_of_the_mean_size": 14.4, "mean_absolute_difference_in_changes_between_members_as_percent_of_their_mean_size": 49.3}, "RPBE against r²SCAN+rVV10": {"on_each_member's_sign": {"agree": 2, "disagree": 0, "too_close_to_tell": 1}, "on_each_pair's_order": {"agree": 3, "disagree": 0}, "mean_difference": 0.47, "mean_absolute_difference_as_percent_of_the_mean_size": 43.3, "mean_absolute_difference_in_changes_between_members_as_percent_of_their_mean_size": 26.3}}}, {"quantity": "the reaction energy, in eV", "methods_and_checks": ["Plane-wave PAW DFT on slabs in the DFT code, with no zero-point terms. A learned potential proposed the structures, r²SCAN+rVV10 converged them, and any other method is a single point on those. This sort of step missed our check against measurements. Against 3 measured activation energies of hydrides' and HCl's sticking on Si(001) and Ge(001), with zero-point terms added and the lowest of our mechanisms for each, r²SCAN+rVV10 was off by 0.33 eV on average (98% of their mean size), and too low in each. On the same structures the error was 0.26 eV (77%) in HSE06-D3(BJ), 0.21 eV (62%) in rev-vdW-DF2, 0.19 eV (57%) in RPBE. An apparent activation energy of sticking is only a rough measure of the saddle's energy from the gas. RPBE has no dispersion term, so can put a state that dispersion binds, as it does a large adsorbed molecule, far too high. The methods' agreement is therefore also counted without it."], "members": [{"member": "at an atom of a step's edge and a top atom bonded to it (bare C and bare Si)", "r²SCAN+rVV10": -3.56, "HSE06-D3(BJ)": -3.56, "rev-vdW-DF2": -3.33, "RPBE": -2.83, "ωB97M-V": -3.64}, {"member": "at an atom of a step's edge and the lower terrace's nearest (bare C and bare Si)", "r²SCAN+rVV10": -4.08, "HSE06-D3(BJ)": -4.27, "rev-vdW-DF2": -3.97, "RPBE": -3.3}, {"member": "at two neighbouring atoms of a step's edge (bare C and bare C)", "note": "Its own record lists a doubt.", "r²SCAN+rVV10": -2.69, "HSE06-D3(BJ)": -2.96, "rev-vdW-DF2": -2.88, "RPBE": -2.19, "ωB97M-V": -3.15}], "agreement": {"margin": 0.03, "all methods but RPBE": {"on_each_member's_sign": {"agree": 3, "disagree": 0}, "on_each_pair's_order": {"agree": 3, "disagree": 0}}, "all methods": {"on_each_member's_sign": {"agree": 3, "disagree": 0}, "on_each_pair's_order": {"agree": 3, "disagree": 0}}, "HSE06-D3(BJ) against r²SCAN+rVV10": {"on_each_member's_sign": {"agree": 3, "disagree": 0}, "on_each_pair's_order": {"agree": 3, "disagree": 0}, "mean_difference": -0.153, "mean_absolute_difference_as_percent_of_the_mean_size": 4.5, "mean_absolute_difference_in_changes_between_members_as_percent_of_their_mean_size": 19.4}, "rev-vdW-DF2 against r²SCAN+rVV10": {"on_each_member's_sign": {"agree": 3, "disagree": 0}, "on_each_pair's_order": {"agree": 3, "disagree": 0}, "mean_difference": 0.05, "mean_absolute_difference_as_percent_of_the_mean_size": 5.1, "mean_absolute_difference_in_changes_between_members_as_percent_of_their_mean_size": 30.2}, "ωB97M-V against r²SCAN+rVV10": {"on_each_member's_sign": {"agree": 2, "disagree": 0}, "on_each_pair's_order": {"agree": 1, "disagree": 0}, "mean_difference": -0.27, "mean_absolute_difference_as_percent_of_the_mean_size": 8.6, "mean_absolute_difference_in_changes_between_members_as_percent_of_their_mean_size": 43.7}, "RPBE against r²SCAN+rVV10": {"on_each_member's_sign": {"agree": 3, "disagree": 0}, "on_each_pair's_order": {"agree": 3, "disagree": 0}, "mean_difference": 0.67, "mean_absolute_difference_as_percent_of_the_mean_size": 19.5, "mean_absolute_difference_in_changes_between_members_as_percent_of_their_mean_size": 20.1}}}]}